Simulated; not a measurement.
{"formula": "Rb2KIF6", "space_group": "P-1", "property": "refractive index and optical absorption", "method": {"name": "r²SCAN by independent particles, moved to HSE06's gap, without excitons, local fields, phonons or spin–orbit coupling", "program": "dft", "known_error": "In our tests on 54 crystals with direct gaps over 1.2 eV, it missed the refractive index measured below the gap by 3% on average, while Abbe numbers were about a quarter too high, and absorption near the edge was often only half the measured."}, "notes": ["Local fields, which are strong in a molecule or a molecular ion, would lower the index most along its bonds, and can halve the birefringence. If p, d or f levels of I form a band edge, spin–orbit coupling mixes them, which can brighten a weak or forbidden transition, though not one that parity forbids, and can shrink the spread between polarisations.", "The onsets rest on HSE06's gap, which is too narrow in such halides, and leave out excitons, which lower a real edge and so take back part of that error. In our tests on five, that gap lay from 1.5 eV under the measured edge of absorption to 0.3 above it.", "Coordinates of k are in the reciprocal axes of the conventional cell.", "The remaining notes are on the crystal's structure and ground state.", "The gap of a halide in r²SCAN is typically 25 to 35% too narrow, by our tests."], "caution": "Some of these results are doubtful; see the notes after them.", "structure": {"cell": {"a": 5.35, "b": 5.669, "c": 7.261, "alpha": 107.46, "beta": 102.73, "gamma": 94.21}, "sites": [["Rb", "2i", 0.2443, 0.7419, 0.4938], ["K", "1a", 0, 0, 0], ["I", "1e", 0.5, 0.5, 0], ["F", "2i", 0.1502, 0.5546, 0.8554], ["F", "2i", 0.2167, 0.189, 0.385], ["F", "2i", 0.4038, 0.1272, 0.8617]], "relaxed_in": "r²SCAN", "starting_structure": "a calculated one from the Alexandria database"}, "values": {"refractive_index_at_long_wavelengths": 1.53, "electronic_permittivity": 2.35, "refractive_index_at_589_nm": 1.55, "refractive_index_at_589_nm_by_polarisation": {"at 22° from c": 1.44, "nearly perpendicular to the ac plane": 1.6, "at 35° from a": 1.6}, "birefringence_at_long_wavelengths": 0.154, "birefringence_at_589_nm": 0.167, "abbe_number": 44, "onset_of_direct_absorption_at_1_per_μm_eV": 5.08, "onset_above_band_gap_eV": 0.06, "onset_of_direct_absorption_at_10_per_μm_eV": 5.43, "direct_absorption_at_589_nm_per_μm": 0, "efficiency_of_an_ideal_solar_cell_0.5_μm_thick_by_direct_absorption_percent": 0.0}, "ground_state": {"method": "r²SCAN", "program": "dft", "energy_above_hull_meV_per_atom": 70, "magnetic_order": "none"}, "notes_on_the_results": {"notes": ["Every transition is moved up by 1.24 eV, which makes the least direct gap 5.04 eV, as in HSE06. The band gap in HSE06 is 5.02 eV, and without phonons nothing is absorbed between the two.", "The transition across r²SCAN's least direct gap, at the zone-boundary point k = (0.5, 0, 0), is weak: its Kane energy 2|p|²/m is 0.13 eV, as a mean over polarisations. That is summed over the 2 transitions within about 0.03 eV of the lowest. The first transition at that point whose mean Kane energy is 1 eV or more lies 1.81 eV higher.", "Some polarisation reaches 1 per μm at 5.05 eV, and at 5.26 eV all of them do, a spread of 0.20 eV. The first polarisation lies at 47° from c and the last at 33° from b, 85° apart.", "Up to 12 eV, the mean ε₂, smoothed by 0.1 eV, has 5 peaks, of which the lowest in energy and the most prominent are 0.61 at 5.5 eV, 4.7 at 7.2 eV, 4.2 at 9.6 eV and 1.2 at 11.4 eV.", "Spin–orbit coupling, which is left out, narrows the least direct gap by 0.07 eV, and may move the onsets by as much."]}, "run_times": {"this_property": ["HSE06 single point with band energies (10 atoms, 30 k-points, bands at 7 k-points): 10 s on 16 vCPUs (AMD EPYC).", "r²SCAN single point with independent-particle optics (10 atoms, 96 k-points, 83 bands, k·p interpolation between the k-points): 36 s on 4 vCPUs (AMD EPYC).", "r²SCAN single point with independent-particle optics (10 atoms, 96 k-points, 1 k-point for the optics, 21 empty bands): 16 s on 4 vCPUs (AMD EPYC).", "Together these used 6.1 vCPU-minutes."]}}